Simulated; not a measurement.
{"step": "AlClI* → AlCl* + I*", "face": "CoAl(110)", "about": "Part of a network of reactions for the thermal atomic layer deposition of CoAl on itself. The slab was cut from the crystal at rev-vdW-DF2's lattice (a = 2.839 Å), and is 6.2 Å thick, with its lowest 50% of atoms held and Al and Co outermost. It's the face that NiAl and RhAl have lowest in rev-vdW-DF2, and its surface energy is 5% above that of CoAl's own lowest, (210), at the middle of the film's range of chemical potentials. In rev-vdW-DF2's tests of this slab with Cl, CO and an adatom, a finer k-mesh than the energies' moved an energy of adsorption by up to 0.02 eV (0.8%), a wider cell (where the site was the same) by 0.006 eV (0.3%), and more held layers by 0.04 eV (1.9%), where the percentages are of those energies' mean size. The clean slab has no moment in rev-vdW-DF2, but r²SCAN+rVV10 has a magnetic state that is 41 meV an atom lower, which isn't used.", "method": "Plane-wave PAW DFT in our DFT code. rev-vdW-DF2 made the structures and vibrations, from starts that learned potentials proposed, and r²SCAN+rVV10, optB88-vdW and RPBE are single points on those structures. optB88-vdW is close kin to rev-vdW-DF2, so their agreement shows little, and RPBE has no dispersion, so it binds large fragments too weakly. A star marks what is adsorbed. Each fragment is alone in its cell on a clean face, where a film that grows is crowded and rough. Energies are electronic, with no zero-point energy unless they say so. The slab is Al32Co32, with its lowest 32 atoms held, in a cell of 0.91 nm² by 22.5 Å, with a dipole correction. Its k-mesh is 2×2 shifted for structures and 3×3 shifted for energies, which are extrapolated from a Gaussian smearing of 0.2 eV. Each energy had a search for lower electronic states. rev-vdW-DF2's also tested for a magnet, and the other methods have spin only where it found one. Wavenumbers are with the slab held still, so by the reduced mass the stretch of a bond to one of its atoms is too low, by up to about half where that atom is much the lighter. Reactants and products are each at their lowest found, and apart, from runs that aren't among those timed here. Atoms count as bonded within 1.22 times the sum of their covalent radii plus 0.1 Å, and hollows of different stacking aren't told apart.", "search": "The learned potential PET-MAD began 18 scans and 40 guesses with the bonds half made, and refined the lowest, which it also tried at 24 other places. Another learned potential climbed from 32 copies of the lowest tops. DFT tried 2 of the lowest paths, and a lower one may exist. Moves between sites and conformers are taken to be faster than the step. One calculator jumped between all these structures, which is the likely cause of any warning on its trajectory's energy.", "known_errors": ["Against 15 barriers of small molecules on Ru, Rh, Ir and NiAl, derived from measurements (three are those of functionals that match molecular beams, one of them RPBE), the mean absolute error was 0.41 eV (46% of the mean size) in rev-vdW-DF2, 0.50 (55%) in r²SCAN+rVV10, 0.35 (39%) in optB88-vdW and 0.16 (18%) in RPBE. On average rev-vdW-DF2 put the 7 from the gas 0.56 eV (77%) too low, the 5 splittings on the surface 0.29 eV (31%) too low and the 3 recombinations 0.28 eV (22%) too high. In rev-vdW-DF2, 29 differences between them of over 0.2 eV (0.87 on average) were 58% off, and 86% had the right sign. So rev-vdW-DF2 missed our pass mark (0.2 eV and 25%, with differences under 50% off and 85% right in sign). RPBE met it. Trends between faces are barely tested. No measured case had a halogen, a precursor or a large ligand, or was on Mo or a silicide.", "In all 26 whole reactions that were checked against tabulated enthalpies (of metal halides, carbonyls and RuO₄), all four methods put the way from the gaseous precursor to the film too far uphill, by a mean 1.6 to 1.9 eV a molecule (47% to 57% of the mean size). Their spread doesn't show this error, and how it's shared among the steps is unknown.", "A random 162 steps were searched again on PET-MAD alone, about three times as hard and from another seed. In rev-vdW-DF2 its top was over 0.1 eV lower (about 14% of a typical barrier) in 24, and that much higher in 11. Only 10 of the lower ones were converged saddles that lead to the products, and those were at most 0.5 eV lower.", "As a test of the program alone, VASP made r²SCAN+rVV10 single points on the same structures for 1099 steps of smaller fragments without spin. Its barriers differed from our DFT code's by a mean 0.004 eV (0.6% of their mean size), and by at most 0.03."], "outcome": "The top is a saddle that was converged on DFT's forces, with a negative curvature along its mode. DFT relaxations from its two sides gave the structures before and after it. Those could stop at 0.05 eV/Å, so either may be a shelf and no true minimum. The Al–I distance is already 3.39 Å in the minimum before this saddle, as such a bond is stretched in the reactant too.", "top_above_the_reactants_eV": {"rev-vdW-DF2": 0.2, "r²SCAN+rVV10": 0.22, "optB88-vdW": 0.18, "RPBE": 0.17, "range": "0.05 eV, 26% of their mean size (0.04 eV without RPBE)"}, "reaction_energy_eV": {"rev-vdW-DF2": -0.16, "r²SCAN+rVV10": -0.17, "optB88-vdW": -0.16, "RPBE": -0.2, "range": "0.04 eV, 23% of their mean size (0.01 eV without RPBE)", "signs": "agree"}, "rates": {"about": "By transition-state theory, at kT/h over the highest in free energy of the top and the two sides, with no tunnelling, diffusion or count of equivalent paths. Where two fragments meet, a constant is per site, and is to be multiplied by both coverages. The adsorbate's atoms vibrate harmonically on a rigid slab, with imaginary modes and those under 50 cm⁻¹ raised to that, which understates the entropy of what is loosely bound.", "°C": [200, 300, 400], "forward": {"rev-vdW-DF2_zero_point_change_to_the_top_eV": -0.01, "rev-vdW-DF2_prefactor_over_the_top_at_300_°C_per_s": "4.8e+12", "log10_rate_constant_per_s": {"rev-vdW-DF2": [10.7, 11.0, 11.3], "r²SCAN+rVV10": [10.5, 10.9, 11.1], "optB88-vdW": [10.8, 11.2, 11.4], "RPBE": [11.0, 11.3, 11.5], "range": [0.5, 0.4, 0.4], "range_without_RPBE": [0.3, 0.3, 0.3]}}, "backward": {"rev-vdW-DF2_zero_point_change_to_the_top_eV": -0.01, "rev-vdW-DF2_prefactor_over_the_top_at_300_°C_per_s": "3.3e+12", "log10_rate_constant_per_s": {"rev-vdW-DF2": [8.8, 9.5, 9.9], "r²SCAN+rVV10": [8.4, 9.2, 9.7], "optB88-vdW": [8.9, 9.6, 10.0], "RPBE": [8.7, 9.4, 9.9], "range": [0.5, 0.4, 0.3], "range_without_RPBE": [0.5, 0.4, 0.3]}}}, "in_rev-vdW-DF2": {"apart": {"AlClI*": "Al to 2 Al and 2 Co; I to 2 Al and 2 Co", "AlCl*": "Al to 2 Al and 2 Co", "I*": "I to 2 Al and 2 Co"}, "along_the_path": {"before": {"eV_against_the_top_on_the_structures_mesh": -0.2, "parting_Al1–I3_Å": 3.39, "bonded": "Al to 2 Al and 2 Co; I to 2 Al and 2 Co"}, "top": {"eV_against_the_top_on_the_structures_mesh": 0.0, "parting_Al1–I3_Å": 4.29, "bonded": "Al to 4 Al and 1 Co; I to 2 Al and 2 Co"}, "after": {"eV_against_the_top_on_the_structures_mesh": -0.4, "parting_Al1–I3_Å": 5.66, "bonded": "Al to 2 Al and 2 Co; I to 2 Al and 2 Co"}}, "at_the_top": {"bonds_to_the_slab_Å": {"Al1–Co(s)": [2.15], "Al1–Al(s)": [3.16, 3.16, 3.17, 3.17], "I3–Co(s)": [2.6, 2.64], "I3–Al(s)": [3.02, 3.03]}, "own_bonds_Å": {"Al1–Cl2": 2.1}, "bader_charge_e": 0.41, "bader_charges_e": {"Al1": 1.57, "Cl2": -0.8, "I3": -0.36}, "work_function_eV": {"clean": 5.0, "with_it": 4.92}, "d_band_centre_of_the_bonded_atoms_when_clean_eV": -0.72, "largest_move_of_a_slab_atom_Å": 0.11, "wavenumbers_cm-1": "40i 30 35 67 79 118 125 205 586", "structure_Å": "Al1 0.00 0.00 1.95; Cl2 -0.09 -0.13 4.04; I3 -2.48 -3.50 2.12; Al(s) 0.84 -2.31 -0.04; Al(s) -0.85 2.34 -0.02; Al(s) -2.46 0.02 -0.04; Al(s) 2.48 -0.02 -0.02; Co(s) 0.02 0.03 -0.20; Al(s) -4.16 -2.25 -0.06; Al(s) -0.74 -4.67 -0.06; Co(s) -1.66 -2.35 -0.11; Co(s) -3.24 -4.58 -0.12"}}, "doubts": ["Some of these results are doubtful; see the notes after them."], "notes_on_the_results": {"doubts": ["AlClI* is 0.52 eV higher in rev-vdW-DF2 in the lowest pose found with no bond past the usual limit."]}, "run_times": ["a search for a fragment's poses with the learned potential PET-MAD (67 atoms): 315 s on 16 vCPUs (AMD EPYC).", "a search for a step's saddles with the learned potential PET-MAD (67 atoms): 578 s on 16 vCPUs (AMD EPYC).", "rev-vdW-DF2 search for a saddle and its ends in our DFT code, with the learned potential PET-MAD choosing the steps, 4 runs (67 atoms): 180 to 484 s each on 16 vCPUs (AMD EPYC, Intel Xeon).", "rev-vdW-DF2 relaxation of a slab in our DFT code (64 atoms): 17 s on 16 vCPUs (AMD EPYC).", "rev-vdW-DF2 single point on a slab in our DFT code, with a search for lower electronic states, 3 runs (64 to 67 atoms): 11 to 264 s each on 16 vCPUs (AMD EPYC).", "r²SCAN+rVV10 single point on a slab in our DFT code, with a search for lower electronic states, 2 runs (64 to 67 atoms): 62 to 83 s each on 16 vCPUs (AMD EPYC).", "optB88-vdW single point on a slab in our DFT code, with a search for lower electronic states, 2 runs (64 to 67 atoms): 23 to 41 s each on 16 vCPUs (AMD EPYC).", "RPBE single point on a slab in our DFT code, with a search for lower electronic states, 2 runs (64 to 67 atoms): 15 to 53 s each on 16 vCPUs (AMD EPYC, Intel Xeon).", "searches for saddles and their ends with a learned potential, and not DFT (67 atoms): 10 s on one shared H100.", "rev-vdW-DF2 force constants of an adsorbate by finite differences in our DFT code (67 atoms): 175 s on 16 vCPUs (Intel Xeon)."]}